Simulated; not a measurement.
{"formula": "BN", "space_group": "P6_3/mmc", "property": "a calculation that gave no result", "of": {"calculation": "a search for hops in a learned potential", "settings": {"ion": "B", "by": "interstitial"}}, "method": {"name": "a search for hops in a learned potential, for the crystal as relaxed in r²SCAN+rVV10", "program": "UPET 0.3.1, and the DFT code"}, "notes": ["The remaining notes are on the crystal's structure and ground state.", "The gap in r²SCAN+rVV10 is typically 20 to 30% too narrow, by our tests."], "structure": {"cell": {"a": 2.501, "c": 6.525}, "sites": [["B", "2c", "1/3", "2/3", 0.25], ["N", "2d", "1/3", "2/3", 0.75]], "relaxed_in": "r²SCAN+rVV10", "starting_structure": "a measured one from the Crystallography Open Database"}, "ground_state": {"method": "r²SCAN+rVV10", "program": "dft", "energy_above_hull_meV_per_atom": 0, "magnetic_order": "none"}, "notes_on_the_results": {"notes": ["No barrier is given for interstitial B, since the search in the learned potential failed to reach the saddle of a hop that may decide the barrier, and a second search, in PET-OMat, gave no sound path either. So DFT had no sound path to calculate. The search ran in the learned potential PET-MAD, in a supercell of 48 atoms that repeats every 8.2 Å, with the crystal's lattice held. The interstitial and its saddles were then relaxed again in a cell of 288 atoms (14.0 Å), whose energies are given. The potential has no notion of charge. The interstitial is at (0.67, 0.33, 0.07), with 1 N at 1.47 Å and 3 B at 1.73 to 1.76 Å. Energies are counted from the interstitial's lowest form. The lowest hops are one of 1.56 Å, with its saddle at 0.85 eV in the smaller cell; one of 2.50 Å along a, at 1.35 eV (1.68 in the smaller cell); one of 2.70 Å, at 1.68 eV in the smaller cell. A saddle that is given only for the smaller cell couldn't be followed into the larger. Of 11 candidate hops, 3 were followed to a saddle. As the potential relaxes them, without DFT, the hops that it followed to a saddle cross the crystal in the ab plane at 0.85 eV, which is at best an upper limit. That figure doesn't count as a value. Halfway along, and roughly relaxed by the potential in the smaller cell, one hop whose saddle wasn't reached lies at 0.09 eV. The search broke down there, so that is no result. Every barrier, place, length and energy here, but the perfect crystal's, comes from structures that the learned potential relaxed and DFT didn't. Fixed settings of the search for hops, unless a run says otherwise: BFGS relaxes the defect's forms to 0.015 eV/Å or for 150 steps, whichever comes first. A band starts with 5 to 9 images between its ends, and has springs of 1 eV/Å² and the improved tangent. FIRE moves it to 0.3 eV/Å or for 25 steps, and then, with its top image climbing and looser limits for the others, to 0.04 eV/Å or for 80 steps. A band that passes a resting place is split there. A top image that hasn't settled is then moved on its own, by BFGS. A hop is given up if its ends relax to other places, if over 0.12 eV/Å is left on its top image, or if an atom jumps over 2.2 Å between images. In a larger cell BFGS relaxes each form and saddle to 0.01 eV/Å or for 110 steps, with a saddle kept from moving along its band. Any band still running 120 minutes into the search is stopped, and so is any relaxation at 180 minutes. Within one search, any second potential only recalculates the energies, with no atom moved, and its figures aren't given here."]}, "run_times": {"this_calculation": ["The learned potential PET-MAD, relaxations and nudged elastic bands for an interstitial's hops (49 atoms, at least 3 paths, minima and saddles relaxed again with 289 atoms): 21 min on 16 vCPUs (AMD EPYC).", "The learned potential PET-OMat, relaxations and nudged elastic bands for an interstitial's hops (49 atoms, at least 8 paths, minima and saddles relaxed again with 289 atoms): 28 min on 16 vCPUs (AMD EPYC).", "Together these used 13 vCPU-hours."]}}